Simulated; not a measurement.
{"formula": "RhO2", "space_group": "Pa-3", "property": "electric field gradients and quadrupole couplings", "method": {"name": "r²SCAN", "program": "dft", "known_error": "In our tests on 74 crystals, none a known magnet or with a U, 83 quadrupole couplings lay typically 10% from the measured ones, but small ones can be far off, and in four salts with nearly degenerate d orbitals Fe's Mössbauer splittings were mostly 1.6 to 3 times too large."}, "notes": ["The gradients are for atoms at rest. Vzz is the tensor's principal value of largest size. A coupling is the size of eQVzz/h, for the isotope's tabulated quadrupole moment Q (Stone, IAEA, INDC(NDS)-0833, 2021).", "The gradients are those of the magnetic state, whose order, uneven filling of the orbitals or slight distortion can give a site a gradient or an asymmetry that the structure's symmetry forbids. Where it makes a site's atoms differ, the largest is given. An NQR line leaves out the hyperfine field of that order, which would split it.", "The remaining notes are on the crystal's structure and ground state.", "Without a U, r²SCAN can turn an insulating oxide or halide with moments into a metal.", "r²SCAN can give a metal moments that are too large, or that the real one lacks, and can choose the wrong order."], "caution": "Some of these results are doubtful; see the notes after them.", "values": {"sites": {"Rh": {"Vzz_1e21_V_per_m2": -5.14, "asymmetry": 0.0}, "O": {"Vzz_1e21_V_per_m2": -8.64, "asymmetry": 0.0, "Vzz_axis": "along ⟨111⟩", "isotope": "17O", "quadrupole_coupling_size_MHz": 5.35, "highest_NQR_line_MHz": 1.6}}}, "structure": {"cell": {"a": 4.843}, "sites": [["Rh", "4a", 0, 0, 0], ["O", "8c", 0.3527, 0.3527, 0.3527]], "relaxed_in": "r²SCAN", "starting_structure": "a calculated one from the Open Quantum Materials Database"}, "ground_state": {"method": "r²SCAN", "program": "dft", "energy_above_hull_meV_per_atom": 56, "magnetic_order": "ferromagnetic"}, "notes_on_the_results": {"notes": ["Among the atoms of O, Vzz lies along 4 different directions.", "By Löwdin's projections, O's p orbital along the axis of Vzz holds 1.71 electrons, and the two across it 1.55 each on average. These counts move charge from anions to cations, so they compare only between sites with like neighbours, and to about 0.03 electron. In our tests an imbalance of under 0.2 electron followed the gradient poorly.", "At Rh, a coarser mesh of k-points may change the gradient by up to a quarter, or by 0.04 × 10²¹ V/m² where it is small.", "The remaining notes are on the crystal's structure and ground state.", "The crystal lies 56 meV per atom above another structure of this formula, a measured one (COD 1538934) in space group P4_2/mnm.", "The ground state leaves out spin–orbit coupling, which is strong on Rh, and can change or remove the moments, and with them the order and any gap."]}, "run_times": {"this_property": ["r²SCAN single point with electric field gradients (12 atoms, 13×13×13 k-mesh, spin-polarised): 16 s on 16 vCPUs (AMD EPYC).", "r²SCAN single point with electric field gradients (12 atoms, 864 k-points, spin-polarised): 32 s on 4 vCPUs (AMD EPYC).", "r²SCAN single point (12 atoms, 864 k-points, spin-polarised): 36 s on 4 vCPUs (AMD EPYC).", "Together these used 8.8 vCPU-minutes."]}}